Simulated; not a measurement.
{"formula": "Ba6MgSi2", "space_group": "Immm", "property": "orbital make-up of the electronic states", "method": {"name": "r²SCAN, with Löwdin's projections of the states", "program": "our DFT code", "known_error": "In our tests on 61 crystals, our DFT code and VASP agreed within 0.05 eV on a centre and 1 point on a share nine times in ten, but another choice of orbitals often changes a share by 10 to 60% of itself, and typically moves a centre by 0.1 eV, or by 0.3 for an early metal's d and 0.7 for a metal's p."}, "notes": ["Our DFT code projects the states on free atoms' orbitals, made orthogonal by Löwdin's method, and our own script averages over energy, so counts and shares are approximate.", "A shell's centre is the mean energy of the middle 80% of its filled states, over all its element's atoms, and its marks are the means around their 10% and 90% points. Its count includes its share of the bonds, so a formally empty shell has one too.", "Energies are from the Fermi level, and states are counted down to −17 eV. A shell may have gaps between its marks, so its centre is a mean and needn't be a level. Weight in a distant band can pull a mark far out, and the centre too.", "Densities of states are of both spins, and are converged to about 5%, except beside narrow peaks and in dips. Those at the Fermi level are averaged over about 0.1 eV, so beside a steep edge they take in its tail.", "The rest of the states lies in shells that aren't named, such as most elements' outer s, or in no orbital, as between the atoms. Most metals' empty p shells aren't projected on, so their neighbours' counts and shares take in part of that weight.", "The empty d shell of Ba is projected on for the shares, and not for the counts.", "The d shell of Ba is wide enough to take in part of the neighbours' states, so its weight at the Fermi level can be too high.", "These states are calculated without spin–orbit coupling, which would split Ba 5p."], "caution": "The crystal's structure or ground state is in some doubt; see the notes after the results.", "values": {"filled_shells": {"Ba 5p": {"electrons_per_atom": 6.0, "centre_eV": -14.44, "lower_mark_eV": -14.7, "upper_mark_eV": -14.1}, "Si 3p": {"electrons_per_atom": 4.0, "centre_eV": -1.51, "lower_mark_eV": -4.4, "upper_mark_eV": -0.5}}, "states_at_the_fermi_level_per_eV_per_atom": 0.34, "mean_states_per_eV_per_atom_in_ranges_from_the_fermi_level": {"−1.5 to 0 eV": 0.74, "−0.3 to 0 eV": 0.33, "0 to 0.3 eV": 0.91, "0 to 1.5 eV": 1.14}, "shares_at_the_fermi_level_percent": {"Ba 5d": 66, "Si 3p": 8, "the rest": 26}, "states_at_the_fermi_level_per_eV_per_atom_of_its_element": {"Ba 5d": 0.34, "Si 3p": 0.12}}, "structure": {"cell": {"a": 11.66, "b": 11.5, "c": 12.012}, "sites": [["Ba", "8l", 0, 0.3073, 0.319], ["Ba", "8m", 0.2177, 0, 0.2235], ["Ba", "8n", 0.18, 0.2943, 0], ["Mg", "2a", 0, 0, 0], ["Mg", "2c", 0.5, 0.5, 0], ["Si", "4e", 0.392, 0, 0], ["Si", "4j", 0.5, 0, 0.3974]], "relaxed_in": "r²SCAN", "starting_structure": "a calculated one from the Alexandria database"}, "ground_state": {"method": "r²SCAN", "program": "our DFT code", "energy_above_hull_meV_per_atom": 52, "magnetic_order": "antiferromagnetic"}, "notes_on_the_results": {"notes": ["Within 1.5 eV of the Fermi level the density of states, per eV and atom and averaged over about 0.1 eV, is highest (1.66) at the upper end of that range. Within 1.5 eV of the Fermi level it is lowest (0.15) at −1.45 eV.", "The remaining notes are on the crystal's structure and ground state.", "DFT often gives a metal weak moments that the real one lacks, so this one's may not be real.", "In its magnetic order, a distortion strains the crystal by up to 0.5% and shifts atoms by up to 0.03 Å, which is averaged out in the structure that is given."]}, "run_times": {"this_property": ["Our DFT code, r²SCAN single point with density of states, with its SCF unconverged, 2 runs (36 atoms, 48 k-points, 196-point k-mesh for the density of states, spin-polarised): 14 to 16 min each on 16 vCPUs (AMD EPYC).", "Our DFT code, r²SCAN single point with density of states, 2 runs (36 atoms, 48 k-points, 196-point k-mesh for the density of states, spin-polarised): 31 to 33 min each on 32 vCPUs (AMD EPYC).", "Together these used 42 vCPU-hours.", "Of these, the runs added for the analysis of the shells (methods run: r²SCAN) used 21 vCPU-hours.", "Of these, the runs added for the analysis of the Fermi level (methods run: r²SCAN) used 22 vCPU-hours.", "A calculation may also rest on runs that weren't added for it."]}}